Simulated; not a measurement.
{"formula": "BaLa3Ru", "space_group": "Pmmm", "property": "Mössbauer parameters", "of": {"nucleus": "99Ru"}, "method": {"name": "r²SCAN", "program": "dft", "known_error": "In our tests its isomer shifts missed 11 measured ones by 0.06 mm/s on average, of a range of 1.9."}, "notes": ["The parameters are for atoms at rest. Velocities are for the γ ray of 89.4 keV. The coupling is eQVzz, for the excited level's tabulated quadrupole moment Q of +231 mb (Stone, IAEA, INDC(NDS)-0833, 2021).", "The isomer shift is against Ru metal, from the density at the nucleus by a straight line that is fitted to the measured shifts of 11 sites. Four of those are complex ions, which we calculated in salts of our own choice. We haven't compared this nucleus's calculated couplings with measured ones."], "values": {"sites": {"Ru": {"isomer_shift_mm_per_s": 0.43, "quadrupole_coupling_mm_per_s": 0.23, "Vzz_1e21_V_per_m2": 2.95, "asymmetry": 0.64, "Vzz_axis": "along a"}}}, "structure": {"cell": {"a": 4.232, "b": 5.666, "c": 8.415}, "sites": [["Ba", "1a", 0, 0, 0], ["La", "1c", 0, 0, 0.5], ["La", "2t", 0.5, 0.5, 0.277], ["Ru", "1g", 0, 0.5, 0.5]], "relaxed_in": "r²SCAN", "starting_structure": "a calculated one from the Open Quantum Materials Database"}, "ground_state": {"method": "r²SCAN", "program": "dft", "energy_above_hull_meV_per_atom": 59, "magnetic_order": "none"}, "notes_on_the_results": {"notes": ["By Löwdin's projections, Ru's d orbitals hold 7.53 electrons, and dxy + dx²−y² − (dxz + dyz)/2 − dz² is 0.00, with z along the axis of Vzz. These counts move charge from anions to cations, so they compare only between sites with like neighbours, and to about 0.03 electron. A positive imbalance makes Vzz more positive, but uneven p orbitals, which aren't counted, often outweigh it."]}, "run_times": {"this_property": ["r²SCAN single point with electric field gradients (5 atoms, 1,960 k-points): 17 s on 16 vCPUs (AMD EPYC).", "r²SCAN single point with electric field gradients (5 atoms, 972 k-points): 29 s on 4 vCPUs (AMD EPYC).", "r²SCAN single point (5 atoms, 420 k-points): 26 s on 4 vCPUs (AMD EPYC).", "Together these used 8.2 vCPU-minutes."]}}